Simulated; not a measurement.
{"material": "amorphous Si₃₃Se₅₇Te₁₀", "family": "infrared chalcogenide glasses", "design": {"base": "Se", "second": "Si", "second_percent": 33, "third": "Te", "third_percent": 10, "fourth": null, "fourth_percent": 0}, "nominal_atomic_percent": {"Se": 57.0, "Si": 33.0, "Te": 10.0}, "method": "A learned potential (a NEP) cooled 6 melts of about 100 atoms (starting temperature 1200 K) at 0.7 K/ps, under 0.3 GPa, and another, PET-MAD, annealed them. r²SCAN+rVV10 then relaxed each glass's atoms and volume at 0 K. The melts were cooled under a load, which was chosen to bring six trial glasses near their measured densities. So fast a quench leaves more disorder than a real glass has, and the composition may really crystallise or unmix. VASP then calculated the cells in r²SCAN+rVV10 at one k-point, without spin. A cell counts as relaxed if no force is over 0.15 eV/Å. A learned potential proposes how the ions follow a strain or a field, and directions in which it slides are pinned. That can leave one cell's modulus a fifth too high. The moduli are Voigt's averages, an upper bound. Neighbours are counted within 0.4 Å of the sum of their covalent radii but not across four-membered rings, and their means are over the atoms. The mean bond length averages each kind of bond's median. The formation energy is from the elements' crystals and molecules, whose runs had their own cutoff and k-meshes, with no correction. The electrons' responses are plain r²SCAN's. The spectrum is of independent electrons on a finer mesh, with the empty bands raised by HSE06's shift. Tauc's line is fitted where α is 100,000 to 400,000 per cm. The index is at 1550 nm, from that spectrum alone. The index leaves out the defects' absorption, below the Tauc gap or under 0.25 eV in r²SCAN. A nearly gapless cell's index can be a fifth from the others'.", "check_against_measurements": {"summary": "Against measurements on chalcogenide films and glasses, this method's mean error, and its root-mean-square error in a change, were: density 3% low and 4% (32 cases, and 1 with no value); Young's modulus 14% low and 20% (32 cases); index 7% high and 11% (18 cases); dielectric constant κ 4% high and 24% (8 cases, and 2 with no value); Tauc gap 22% low and 29% (27 cases). Over amorphous materials of all sorts, they were 1% high and 2% for 50 bond lengths, and 1% high and 13% for 53 coordination numbers. Between like materials the Tauc gap did no better than predicting no change. There were too few cases to judge dielectric constant κ. No formation energy or thermal conductivity was compared.", "properties": {"density": {"bar": "met", "least_change_taken_as_resolved": "10%"}, "Young's modulus": {"bar": "missed, with an error in a change of 20%, against a bar of 13% and 44% for predicting no change", "least_change_taken_as_resolved": "22%"}, "refractive index": {"bar": "missed, with an error in a change of 11%, against a bar of 3.5% and 22% for predicting no change", "least_change_taken_as_resolved": "13%"}, "mean bond length": {"bar": "missed, with an error in a change of 2.7% among films, against a bar of 2% and 22% for predicting no change", "least_change_taken_as_resolved": "4%"}, "mean coordination number": {"bar": "missed, with an error in a change of 13% (15% among films), against a bar of 10% and 69% for predicting no change", "least_change_taken_as_resolved": "17%"}}, "failed": {"Tauc gap, between like materials": "an error in a change of 29%, against a bar of 9% and 24% for predicting no change"}}, "remarks": ["Tauc's line is fitted to the cells' mean r²SCAN spectrum of independent electrons, raised by that much, where α is 100,000 to 400,000 cm⁻¹."], "density_g_per_cm3": {"mean": 3.414, "standard_error": 0.042, "cells": 6}, "youngs_modulus_gpa": {"mean": 13.638, "standard_error": 0.937, "cells": 6}, "refractive_index": {"mean": 2.173, "standard_error": 0.023, "cells": 4}, "static_dielectric_constant": {"mean": 6.321, "standard_error": 0.35, "cells": 4}, "tauc_gap_ev": {"mean": 2.272, "standard_error": 0.059, "cells": 4}, "mean_coordination": {"mean": 2.667, "standard_error": 0.004, "cells": 6}, "mean_bond_length_angstrom": {"mean": 2.328, "standard_error": 0.001, "cells": 6}, "formation_energy_ev_per_atom": {"mean": -0.333, "standard_error": 0.004, "cells": 6}, "reuss_lower_bound_on_youngs_modulus_gpa": 10.797, "neighbours": {"Se": {"Si": {"number": 1.953, "median_distance_angstrom": 2.29}, "Te": {"number": 0.035, "median_distance_angstrom": 2.577}}, "Si": {"Se": {"number": 3.374, "median_distance_angstrom": 2.29}, "Si": {"number": 0.162, "median_distance_angstrom": 2.353}, "Te": {"number": 0.455, "median_distance_angstrom": 2.52}}, "Te": {"Se": {"number": 0.2, "median_distance_angstrom": 2.577}, "Si": {"number": 1.5, "median_distance_angstrom": 2.52}, "Te": {"number": 0.367, "median_distance_angstrom": 2.758}}}, "spectrum": {"note": "Near and below the gap it includes the defect states that so fast a quench leaves.", "photon_energy_ev": [1.3, 1.8, 2.3, 2.8, 3.3, 3.8, 4.3, 4.8, 5.3], "epsilon_2": [0.009, 0.076, 0.536, 0.869, 1.712, 2.943, 3.966, 4.78, 5.603]}, "notes_on_the_results": {"remarks": ["HSE06's highest filled and lowest empty levels at Γ, which may be a defect's, lie 1.69, 1.45, 1.21, 2.29 eV apart in the cells. It puts the six levels on each side of the gap 0.55 eV further apart, on average, than r²SCAN does.", "The cells' own indices are 2.121, 2.230, 2.183, 2.155, and those cells' mean density is 3.384 g/cm³."]}, "run_times": ["melt and quench on a learned NEP in LAMMPS, and an anneal on PET-MAD-S 1.6, 6 runs (100 atoms): 914 to 1,064 s each on 4 vCPUs (AMD EPYC).", "r²SCAN+rVV10 relaxation in VASP, 6 runs (100 atoms): 555 to 4,322 s each on 16 vCPUs (AMD EPYC, Intel Xeon).", "r²SCAN response to a field in VASP, 4 runs (100 atoms): 977 to 2,390 s each on 16 vCPUs (AMD EPYC, Intel Xeon).", "r²SCAN+rVV10 force constants in VASP, 4 runs (100 atoms): 809 to 1,067 s each on 16 vCPUs (AMD EPYC, Intel Xeon).", "r²SCAN+rVV10 elastic constants in VASP, 6 runs (100 atoms): 781 to 2,957 s each on 16 vCPUs (AMD EPYC, Intel Xeon).", "HSE06 levels in VASP, 4 runs (100 atoms): 199 to 260 s each on 16 vCPUs (AMD EPYC).", "r²SCAN optical spectrum in VASP, 4 runs (100 atoms): 699 to 970 s each on 16 vCPUs (AMD EPYC)."]}